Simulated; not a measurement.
{"formula": "Co2SbAs", "space_group": "Pmma", "property": "Bader charges", "method": {"name": "r²SCAN, with Bader's analysis of the density", "program": "our DFT code", "known_error": "In our tests on over 100 crystals, our DFT code's and VASP's mean charges of an element differed by 0.01 e in the median, and by about 0.3 e at most, in perchlorates, where our DFT code's match a calculation with all the electrons."}, "notes": ["Sites are numbered by element in the order of the structure's list, and are given only where an element's atoms differ by 0.05 e or more.", "A Bader charge is not an oxidation state: in a salt it's usually smaller, and in an alloy it also counts how the atoms share the space.", "Our own script averages the atoms' charges, and gives any maximum of the density on a bond between two like atoms of a non-metal or metalloid to those atoms.", "Electrons between the atoms, as in an electride, count as an atom's unless the density has a maximum there.", "The values leave out spin–orbit coupling.", "The remaining notes are on the crystal's structure and ground state.", "r²SCAN puts the magnetic metals Cr, Fe and Co too low in energy beside many of their compounds, so one that has been made can seem unstable, most of all where that element is among its competing phases.", "r²SCAN can give a metal moments that are too large, or that the real one lacks, and can choose the wrong order."], "caution": "The crystal's structure or ground state is in some doubt; see the notes after the results.", "values": {"mean_charges_e": {"Co": 0.01, "Sb": 0.28, "As": -0.31}, "charges_of_unlike_sites_e": {"Co1": 0.13, "Co2": -0.1}, "mean_basin_volumes_Å3": {"Co": 11.7, "Sb": 19.4, "As": 18.6}}, "structure": {"cell": {"a": 5.076, "b": 3.748, "c": 6.452}, "sites": [["Co", "2a", 0, 0, 0], ["Co", "2d", 0, 0.5, 0.5], ["Sb", "2e", 0.25, 0, 0.3349], ["As", "2f", 0.25, 0.5, 0.8292]], "relaxed_in": "r²SCAN", "starting_structure": "a calculated one from the Open Quantum Materials Database"}, "ground_state": {"method": "r²SCAN", "program": "our DFT code", "energy_above_hull_meV_per_atom": 126, "magnetic_order": "antiferromagnetic", "kind_of_order_is_decided_in_this_method": false}, "notes_on_the_results": {"notes": ["The remaining notes are on the crystal's structure and ground state.", "Another structure of this formula, one from OQMD in space group Pmmn, lies 61 meV per atom below the crystal.", "The magnetic order is undecided, since the lowest states are too close to rank with confidence."]}, "run_times": {"this_property": ["Our DFT code, r²SCAN single point with Bader charges (16 atoms, 384 k-points, spin-polarised): 54 s on 16 vCPUs (Intel Xeon)."]}}